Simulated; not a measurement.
{"formula": "NaLiCO3", "space_group": "P-62m", "property": "dielectric response", "method": {"name": "r²SCAN perturbation theory, at 0 K", "program": "dft", "known_error": "In our tests against measurements, in r²SCAN, electronic permittivities of main-group and closed-shell compounds were typically 4% too high (65 crystals)."}, "notes": ["The indices and the reflectance, at normal incidence, hold well below the gap and above the vibrations, and the polarisability is by Clausius and Mossotti's relation. A single permittivity is a mean over directions, and the single index and the reflectance follow from the mean electronic permittivity. The principal indices are listed lowest first, and the birefringence is their spread.", "Tensors have x along a and y in the plane of a and b, and a Born tensor is that of the atom at its site's listed position, with a row for each direction of the field. An element's sites are numbered in the structure's order.", "The listed frequencies are harmonic, at Γ and transverse, with each degenerate set given once, and a negative one is imaginary. Stability away from Γ wasn't calculated.", "The remaining notes are on the crystal's structure and ground state.", "The gap in r²SCAN is typically 20 to 30% too narrow, by our tests."], "caution": "Some of these results are doubtful; see the notes after them.", "values": {"static_permittivity": null, "electronic_permittivity": 2.24, "ionic_permittivity": null, "refractive_index": 1.5, "principal_refractive_indices": [1.399, 1.541, 1.541], "birefringence": 0.143, "reflectance_below_the_gap": 0.039, "electronic_polarisability_Å3_per_formula_unit": 4.6, "static_permittivity_tensor": null, "electronic_permittivity_tensor": [[2.38, 0, 0], [0, 2.38, 0], [0, 0, 1.96]], "born_charges_e": [{"site": "Na", "mean": 1.07, "tensor": [[1.05, 0, 0], [0, 1.14, 0], [0, 0, 1.02]]}, {"site": "Li", "mean": 1.08, "tensor": [[1.1, 0, 0], [0, 1.13, 0], [0, 0, 0.99]]}, {"site": "C1", "mean": 2.06, "tensor": [[2.92, 0, 0], [0, 2.92, 0], [0, 0, 0.33]]}, {"site": "C2", "mean": 1.98, "tensor": [[2.8, 0.05, 0], [-0.05, 2.8, 0], [0, 0, 0.33]]}, {"site": "O1", "mean": -1.41, "tensor": [[-2.33, 0, 0], [0, -1.04, 0], [0, 0, -0.85]]}, {"site": "O2", "mean": -1.37, "tensor": [[-1.06, -0.07, 0], [0.04, -2.31, 0], [0, 0, -0.75]]}], "infrared_active_frequencies_cm-1": [161, 162, 197, 214, 215, 232, 360, 398, 502, 699, 712, 731, 845, 874, 1442, 1498, 1565], "permittivity_that_each_adds": null, "other_optical_frequencies_cm-1": [-58, 43, 110, 146, 148, 152, 171, 208, 215, 251, 360, 462, 542, 845, 1098, 1104, 1106], "highest_polar_longitudinal_frequency_cm-1": 1589}, "measured": ["Measured on LiNaCO3 (triclinic): size of the birefringence 0.126 (single crystal, approximate)."], "structure": {"cell": {"a": 8.305, "c": 3.316}, "sites": [["Na", "3f", 0.3476, 0, 0], ["Li", "3g", 0.7129, 0, 0.5], ["C", "1a", 0, 0, 0], ["C", "2d", "1/3", "2/3", 0.5], ["O", "3f", 0.8452, 0, 0], ["O", "6k", 0.2374, 0.4879, 0.5]], "relaxed_in": "r²SCAN", "starting_structure": "a calculated one from the Open Quantum Materials Database"}, "ground_state": {"method": "r²SCAN", "program": "dft", "energy_above_hull_meV_per_atom": 13, "magnetic_order": "none"}, "notes_on_the_results": {"notes": ["The static permittivity is too unsure to count as a result. A vibration at Γ is imaginary, at 58i cm⁻¹, so in r²SCAN the crystal would distort, unless zero-point motion or heat holds it. The ions' response holds only at a minimum. Moving the atoms along the vibration at 58i cm⁻¹ would lower the space group to P-6. As calculated, the static permittivity would be 5.53 in the plane of a and b and 4.40 along c, with a mean of 5.15.", "The lowest optical vibration's kinetic energy is 74% O and 19% Na, and the highest one's 71% C and 29% O.", "By site, the lowest vibration's kinetic energy is 71% O2 and 19% Na.", "The remaining notes are on the crystal's structure and ground state.", "The crystal lies 13 meV per atom above another structure of this formula, a measured one (COD 2004377) in space group P1."]}, "run_times": {"this_property": ["r²SCAN DFPT Γ-point phonons, permittivity and Born charges with their ground state (18 atoms, 63 k-points, further k-points of its own for the field's response): 33 s on 16 vCPUs (Intel Xeon)."]}}